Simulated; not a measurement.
{"formula": "In2AlAs3", "space_group": "I-4m2", "property": "point defect", "of": {"defect": "interstitial In"}, "method": {"name": "r²SCAN+rVV10 supercell at one k-point, searched from several starting structures in PBEsol, corrected for its size, and set against HSE06's band edges", "program": "VASP 6.6.1, with our DFT code for the band edges and the permittivity, and pydefect 0.10.1 for the correction"}, "notes": ["Charges from +3 to −3 were calculated, in a supercell of 54 atoms whose images lie 12.6 Å apart. There, at one mean-value k-point, away from Γ, VASP relaxed 18 defect structures with PBEsol, and then, with r²SCAN+rVV10, the best at each charge that the defect held. A relaxation stops, often at its first step in the second functional, once it is predicted to gain under 4 meV more in the first or 8 meV in the second, and that gain is counted. One that runs out of steps may have up to 50 meV left. The size correction (after Kumagai and Oba) uses a static permittivity of 12.9 to 13.2 by axis."], "caution": "Some of these results are doubtful; see the notes after them.", "values": {"host_band_gap_eV": 1.12, "stable_charges": [3, 2, 1, 0], "transition_levels": [{"charges": "+3/+2", "above_valence_band_eV": 0.02, "below_conduction_band_eV": 1.1}, {"charges": "+2/+1", "above_valence_band_eV": 0.48, "below_conduction_band_eV": 0.64}, {"charges": "+1/0", "above_valence_band_eV": 1.11, "below_conduction_band_eV": 0.01, "kind": "shallow donor"}], "formation_energy_with_fermi_level_at_valence_band_top_eV": {"+3": 1.67, "+2": 1.69, "+1": 2.17, "0": 3.28}, "formation_energy_with_fermi_level_in_mid_gap_eV": 2.73, "growth_for_these_energies": {"favours_the_defect": "most", "chemical_potentials_from_elements_at_0_K_eV": {"In": 0.0}, "in_equilibrium_with": ["the phases into which the crystal would decompose, in its place", "elemental In"]}, "opposite_growth": {"chemical_potentials_from_elements_at_0_K_eV": {"In": -0.72}, "in_equilibrium_with": ["the phases into which the crystal would decompose, in its place", "elemental As", "solid InAs from the Materials Project"], "adds_to_formation_energy_eV": 0.72}, "unpaired_electrons": {"+3": 0, "+2": 1, "+1": 0}, "capture_of_a_carrier": {"charge_before": 2, "captures": "electron", "zero_phonon_line_eV": 0.64, "relaxation_energy_eV": 0.17, "mean_phonon_energy_meV": 25, "huang_rhys_factor": 6.7, "classical_barrier_to_nonradiative_capture_eV": 0.34, "emission_peak_if_radiative_eV": 0.48, "emission_width_at_300_K_eV": 0.23}}, "structure": {"cell": {"a": 4.196, "c": 17.837}, "sites": [["In", "4e", 0, 0, 0.3374], ["Al", "2a", 0, 0, 0], ["As", "2c", 0, 0.5, 0.25], ["As", "4f", 0, 0.5, 0.5742]], "relaxed_in": "r²SCAN+rVV10", "starting_structure": "a calculated one, made by putting other elements into a structure from the Materials Project or the Crystallography Open Database and relaxing it with the learned potential PET-OMat"}, "ground_state": {"method": "r²SCAN+rVV10", "program": "our DFT code", "energy_above_hull_meV_per_atom": 13, "magnetic_order": "none"}, "notes_on_the_results": {"notes": ["Aligned by the mean electrostatic potential, HSE06's valence-band top lies 0.17 eV below r²SCAN+rVV10's, and its conduction-band bottom 0.12 eV above r²SCAN+rVV10's, whose gap is 0.83 eV with the supercell's settings. Unless it is said below, a deep level stays put while those edges move, so its depth changes by that edge's shift.", "The level (+1/0) is shallow: no deeper state of its electron was found by a search that began in PBEsol, and a hydrogen-like model with a calculated band mass of 0.082 free-electron masses binds it by under 0.01 eV.", "At a charge of +3, it has 4 As at 2.59 Å, 4 Al at 3.09 to 3.13 Å and 2 In at 3.12 Å. At a charge of +2, with one unpaired electron and 33% of the atoms' spin on one In, it has 4 As at 2.67 to 2.74 Å, 1 Al at 3.06 Å and 5 In at 3.12 to 3.17 Å. At a charge of +1, it has 4 As at 2.71 to 2.82 Å, 1 Al at 2.94 Å and 5 In at 3.02 to 3.17 Å.", "These energies put the crystal 13 meV per atom above its competing phases of other formulas, which is within the functional's error, so it is taken as level with them, which narrows the chemical potentials' range or fixes them.", "At a charge of +2 the defect can capture an electron from the conduction-band bottom, which frees 0.64 eV. The atoms then move, by 2.4 amu^½ Å in mass-weighted distance, and give 0.17 eV to phonons, so the emission peaks at 0.48 eV. Of that relaxation, 0.02 eV is the correction for the cell's size, mostly for the ions' polarisation beyond it. The motion and its forces are only those within the cell. By the forces that set off that motion, the phonons' mean energy is 25 meV, and so the Huang–Rhys factor is 6.7. That makes the band 0.15 eV wide at half its height in the cold, and 0.23 eV at 300 K. The two states' parabolas cross 0.34 eV up, which is the classical barrier to capture without light. Any error in HSE06's gap passes into these energies. Stiff modes rule the phonons' mean energy, so the Huang–Rhys factor is a lower bound. In our tests in GaN, this method's emission peaks were 0.15 to 0.9 eV too low.", "That near the valence-band top, and at so high a charge, (+3/+2) may not lie in the gap at all, given the error of the correction for the cell's size.", "With the Fermi level at the valence-band top, the formation energy is 6.04 eV at a charge of −1, 7.47 eV at −2 and 9.62 eV at −3. By these runs those charges are never stable, and in a larger cell the defect may not keep them.", "The size correction reaches 1.7 eV, so the energy at a charge of +3 is less sure. The level (+3/+2) lies inside r²SCAN's own valence band, and would leave the gap if it moved with that edge to HSE06's. Each charge's spin was chosen at a k-point that splits degenerate levels, and in PBEsol unless another came close there, so a higher one may be the true one. Only its likeliest places were calculated, so a lower one may have been missed. Only the nearest neighbours are listed, so longer bonds may be left out.", "The remaining notes are on the crystal's structure and ground state.", "At its size, the gap in r²SCAN+rVV10 is typically 20 to 40% too narrow, by our tests, and can be under half the real one."], "on_the_method": {"known_error": "This sort of defect wasn't checked systematically, but donors' levels deeper than 0.1 eV were 0.4 eV from measured ones on average, and anion vacancies' 0.6 eV; formation energies were 0.5 eV off for Schottky and Frenkel pairs, nearly all in halides, and a like calculation of neutral oxygen vacancies was 0.8 eV off."}}, "run_times": {"this_property": ["Our DFT code, r²SCAN single point, 2 runs (6 atoms): 9 s (243 k-points) and 10 s (64 k-points) on 4 vCPUs (AMD EPYC).", "Our DFT code, r²SCAN single point with band energies, 2 runs (6 atoms, 144 k-points): 7 s (bands at 3 k-points) and 16 s (bands at 87 k-points) on 4 vCPUs (AMD EPYC).", "Our DFT code, HSE06 single point (6 atoms, 147 k-points): 22 s on 16 vCPUs (AMD EPYC 9R45).", "Our DFT code, r²SCAN single point with band energies (6 atoms, 147 k-points, bands at 4 k-points): 6 s on 4 vCPUs (AMD EPYC 9R45).", "Our DFT code, r²SCAN DFPT Γ-point phonons, permittivity and Born charges with their ground state (6 atoms, 144 k-points, 576-point k-mesh for the density and further k-points of its own for the field's response): 3.1 min on 4 vCPUs (Intel Xeon 6975P-C).", "pydefect, finite-size charge corrections, 29 runs: 2 to 4 s each on 4 vCPUs, summing to 86 s.", "Its runs, timed or not, include those on the perfect crystal, and any on an element, but not those behind its hull of competing phases."]}}